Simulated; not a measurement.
{"formula": "La5Si2Te2", "space_group": "Cmce", "property": "orbital make-up of the electronic states", "method": {"name": "r²SCAN+rVV10, with Löwdin's projections of the states", "program": "our DFT code", "known_error": "In our tests on 61 crystals, our DFT code and VASP agreed within 0.05 eV on a centre and 1 point on a share nine times in ten, but another choice of orbitals often changes a share by 10 to 60% of itself, and typically moves a centre by 0.1 eV, or by 0.3 for an early metal's d and 0.7 for a metal's p."}, "notes": ["Our DFT code projects the states on free atoms' orbitals, made orthogonal by Löwdin's method, and our own script averages over energy, so counts and shares are approximate.", "A shell's centre is the mean energy of the middle 80% of its filled states, over all its element's atoms, and its marks are the means around their 10% and 90% points. Its count includes its share of the bonds, so a formally empty shell has one too.", "Energies are from the Fermi level, and states are counted down to −12 eV, or −17 for La 5d, Si 3p, Te 5s and Te 5p. A shell may have gaps between its marks, so its centre is a mean and needn't be a level. Weight in a distant band can pull a mark far out, and the centre too.", "Densities of states are of both spins, and are converged to about 5%, except beside narrow peaks and in dips. Those at the Fermi level are averaged over about 0.1 eV, so beside a steep edge they take in its tail.", "The rest of the states lies in shells that aren't named, such as most elements' outer s, or in no orbital, as between the atoms. Most metals' empty p shells aren't projected on, so their neighbours' counts and shares take in part of that weight.", "The d shell of La is wide enough to take in part of the neighbours' states, so its weight in the filled states and at the Fermi level can be too high.", "The f shell of La is empty in the free atom, so its count is mixed in from other states, and its weight in the filled states and at the Fermi level depends much on the projection.", "These states are calculated without spin–orbit coupling, which would split Te 5p.", "The remaining notes are on the crystal's structure and ground state.", "r²SCAN+rVV10 can give a metal moments that are too large, or that the real one lacks, and can choose the wrong order."], "structure": {"cell": {"a": 15.992, "b": 8.207, "c": 8.197}, "sites": [["La", "4a", 0, 0, 0], ["La", "16g", 0.1267, 0.1768, 0.324], ["Si", "8f", 0, 0.1095, 0.6105], ["Te", "8d", 0.2093, 0, 0]], "relaxed_in": "r²SCAN+rVV10", "starting_structure": "a calculated one from the Alexandria database"}, "values": {"filled_shells": {"La 5d": {"electrons_per_atom": 2.2, "centre_eV": -2.03, "lower_mark_eV": null, "upper_mark_eV": -0.2}, "La 4f": {"electrons_per_atom": 0.1, "centre_eV": -1.79, "lower_mark_eV": -4.6, "upper_mark_eV": -0.2}, "Si 3p": {"electrons_per_atom": 2.8, "centre_eV": -2.06, "lower_mark_eV": -3.9, "upper_mark_eV": -1.1}, "Te 5s": {"electrons_per_atom": 1.6, "centre_eV": -12.03, "lower_mark_eV": -12.2, "upper_mark_eV": -11.9}, "Te 5p": {"electrons_per_atom": 4.3, "centre_eV": -3.84, "lower_mark_eV": -4.6, "upper_mark_eV": -2.8}}, "states_at_the_fermi_level_per_eV_per_atom": 0.51, "mean_states_per_eV_per_atom_in_ranges_from_the_fermi_level": {"−1.5 to 0 eV": 0.58, "−0.3 to 0 eV": 0.66, "0 to 0.3 eV": 0.59, "0 to 1.5 eV": 0.98}, "shares_at_the_fermi_level_percent": {"La 5d": 78, "La 4f": 7, "Si 3p": 6, "Te 5p": 2, "the rest": 6}, "states_at_the_fermi_level_per_eV_per_atom_of_its_element": {"La 5d": 0.72, "La 4f": 0.066, "Si 3p": 0.13, "Te 5s": 0.008, "Te 5p": 0.056}}, "ground_state": {"method": "r²SCAN+rVV10", "program": "our DFT code", "energy_above_hull_meV_per_atom": 29, "magnetic_order": "antiferromagnetic"}, "notes_on_the_results": {"notes": ["Part of La 5d lies far down, among the s bands, which pull its lower mark down to −6.5 eV, so that isn't given as a value.", "Within 1.5 eV of the Fermi level the density of states, per eV and atom and averaged over about 0.1 eV, is highest (2.07) at the upper end of that range. Within 1.5 eV of the Fermi level it is lowest (0.074) at −0.85 eV."]}, "run_times": {"this_property": ["Our DFT code, r²SCAN+rVV10 single point with density of states (36 atoms, 75 k-points, 320-point k-mesh for the density of states, spin-polarised): 18 min on 16 vCPUs (Intel Xeon)."]}}